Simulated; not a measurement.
{"formula": "Zr3SbN", "space_group": "Cmcm", "property": "Bader charges", "method": {"name": "r²SCAN, with Bader's analysis of the density", "program": "our DFT code", "known_error": "In our tests on over 100 crystals, our DFT code's and VASP's mean charges of an element differed by 0.01 e in the median, and by about 0.3 e at most, in perchlorates, where our DFT code's match a calculation with all the electrons."}, "notes": ["A Bader charge is not an oxidation state: in a salt it's usually smaller, and in an alloy it also counts how the atoms share the space.", "Our own script averages the atoms' charges, and gives any maximum of the density on a bond between two like atoms of a non-metal or metalloid to those atoms.", "Electrons between the atoms, as in an electride, count as an atom's unless the density has a maximum there.", "The values leave out spin–orbit coupling."], "values": {"mean_charges_e": {"Zr": 1.25, "Sb": -1.8, "N": -1.96}, "mean_basin_volumes_Å3": {"Zr": 16.1, "Sb": 29.8, "N": 13.1}}, "structure": {"cell": {"a": 3.566, "b": 11.612, "c": 8.803}, "sites": [["Zr", "4c", 0, 0.0471, 0.25], ["Zr", "8f", 0, 0.3752, 0.0472], ["Sb", "4c", 0, 0.746, 0.25], ["N", "4a", 0, 0, 0]], "relaxed_in": "r²SCAN", "starting_structure": "a calculated one from the Alexandria database"}, "ground_state": {"method": "r²SCAN", "program": "our DFT code", "energy_above_hull_meV_per_atom": 5, "magnetic_order": "none"}, "run_times": {"this_property": ["Our DFT code, r²SCAN single point with Bader charges (10 atoms, 576 k-points): 38 s on 4 vCPUs (AMD EPYC)."]}}